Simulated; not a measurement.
{"formula": "Nd4O4Se3", "space_group": "Amm2", "property": "orbital make-up of the electronic states", "method": {"name": "r²SCAN, with Löwdin's projections of the states", "program": "our DFT code", "known_error": "In our tests on 61 crystals, our DFT code and VASP agreed within 0.05 eV on a centre and 1 point on a share nine times in ten, but another choice of orbitals often changes a share by 10 to 60% of itself, and typically moves a centre by 0.1 eV, or by 0.3 for an early metal's d and 0.7 for a metal's p."}, "notes": ["Our DFT code projects the states on free atoms' orbitals, made orthogonal by Löwdin's method, and our own script averages over energy, so counts and shares are approximate.", "A shell's centre is the mean energy of the middle 80% of its filled states, over all its element's atoms, and its marks are the means around their 10% and 90% points. Its count includes its share of the bonds, so a formally empty shell has one too.", "What a shell has below the lowest energy that is counted, as in the 2s bands of N, O and F, is left out, so its count can be short.", "Energies are from the valence-band top, and states are counted down to −12 eV. A shell may have gaps between its marks, so its centre is a mean and needn't be a level. Weight in a distant band can pull a mark far out, and the centre too.", "The shares of the highest filled and the lowest empty state are means over any states that are degenerate with them. Those within 0.3 eV can differ, since a flatter band nearby can outweigh that state.", "The rest of the states lies in shells that aren't named, such as most elements' outer s, or in no orbital, as between the atoms. Most metals' empty p shells aren't projected on, so their neighbours' counts and shares take in part of that weight.", "The d shell of Nd is wide enough to take in part of the neighbours' states, so its weight in the filled states can be too high.", "These states are calculated without spin–orbit coupling, which would split Se 4p.", "The remaining notes are on the crystal's structure and ground state.", "Nd is calculated as trivalent, with its 4f electrons held in the core, so their moment and levels are left out. Its PAW file is pslibrary's, regenerated with an added f projector that was set by agreement with VASP.", "The gap in r²SCAN is typically 20 to 30% too narrow, by our tests."], "structure": {"cell": {"a": 8.494, "b": 4.016, "c": 12.955}, "sites": [["Nd", "2a", 0, 0, 0], ["Nd", "2b", 0.5, 0, 0.017], ["Nd", "4c", 0.2367, 0, 0.6827], ["O", "2a", 0, 0, 0.5875], ["O", "2b", 0.5, 0, 0.6151], ["O", "4c", 0.244, 0, 0.087], ["Se", "2a", 0, 0, 0.3112], ["Se", "4c", 0.3541, 0, 0.3551]], "relaxed_in": "r²SCAN", "starting_structure": "a measured one from the Crystallography Open Database"}, "values": {"filled_shells": {"Nd 5d": {"electrons_per_atom": 1.4, "centre_eV": -3.28, "lower_mark_eV": -4.3, "upper_mark_eV": -1.6}, "O 2p": {"electrons_per_atom": 4.8, "centre_eV": -3.05, "lower_mark_eV": -4.0, "upper_mark_eV": -1.9}, "Se 4p": {"electrons_per_atom": 4.5, "centre_eV": -2.17, "lower_mark_eV": -4.3, "upper_mark_eV": -0.6}}, "shares_within_0.3_eV_of_the_valence_band_top_percent": {"Se 4p": 85, "Nd 5d": 7, "O 2p": 3, "the rest": 5}, "shares_within_0.3_eV_of_the_conduction_band_bottom_percent": {"Se 4p": 75, "Nd 5d": 10, "O 2p": 1, "the rest": 13}, "shares_of_the_highest_filled_state_percent": {"Se 4p": 89, "Nd 5d": 7, "O 2p": 3, "the rest": 1}, "shares_of_the_lowest_empty_state_percent": {"Se 4p": 71, "Nd 5d": 11, "O 2p": 1, "the rest": 17}}, "ground_state": {"method": "r²SCAN", "program": "our DFT code", "energy_above_hull_meV_per_atom": 0, "magnetic_order_without_4f_moments": "none"}, "run_times": {"this_property": ["Our DFT code, r²SCAN single point with density of states (11 atoms, 147 k-points, 1,575-point k-mesh for the density of states): 51 s on 16 vCPUs (AMD EPYC)."]}}